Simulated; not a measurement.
{"step": "Co(Cp)* → Co* + (Cp)*", "abbreviations": {"Cp": "cyclopentadienyl, C5H5"}, "face": "Co(0001)", "about": "Part of a network of reactions for the thermal atomic layer deposition of Co on itself. The slab was cut from the crystal at rev-vdW-DF2's lattice (a = 2.478, c = 4.003 Å), and is 6.0 Å thick, with its lowest 50% of atoms held. It's a magnet in rev-vdW-DF2, with up to 1.7 μB on an atom, and the learned potentials that proposed its structures take no spin. In rev-vdW-DF2's tests of this slab with Cl, CO and an adatom, a finer k-mesh than the energies' moved an energy of adsorption by up to 0.02 eV (1.2%), a wider cell (where the site was the same) by 0.01 eV (0.7%), and more held layers by 0.02 eV (0.9%), where the percentages are of those energies' mean size. r²SCAN+rVV10 makes the clean slab a stronger magnet than rev-vdW-DF2 does (1.80 μB an atom against 1.67), and can stand apart on it: counted from CH₄ and H₂, it puts a C atom 0.67 eV higher, against at most 0.13 on the pure metals without spin.", "method": "Plane-wave PAW DFT in our DFT code. rev-vdW-DF2 made the structures and vibrations, from starts that learned potentials proposed, and r²SCAN+rVV10, optB88-vdW and RPBE are single points on those structures. optB88-vdW is close kin to rev-vdW-DF2, so their agreement shows little, and RPBE has no dispersion, so it binds large fragments too weakly. A star marks what is adsorbed. Each fragment is alone in its cell on a clean face, where a film that grows is crowded and rough. Energies are electronic, with no zero-point energy unless they say so. The slab is Co64, with its lowest 32 atoms held, in a cell of 0.85 nm² by 22.5 Å, with a dipole correction. Its k-mesh is 2×2 shifted for structures and 3×3 shifted for energies, which are extrapolated from a Gaussian smearing of 0.2 eV. Each energy had a search for lower electronic states. rev-vdW-DF2's also tested for a magnet, and the other methods have spin only where it found one. Wavenumbers are with the slab held still, so by the reduced mass the stretch of a bond to one of its atoms is too low, by up to about half where that atom is much the lighter. Reactants and products are each at their lowest found, and apart, from runs that aren't among those timed here. Atoms count as bonded within 1.22 times the sum of their covalent radii plus 0.1 Å, and hollows of different stacking aren't told apart.", "search": "The learned potential PET-MAD began 32 scans, and refined the lowest, which it also tried at 24 other places. Another learned potential climbed from 32 copies of the lowest tops. DFT tried 2 of the lowest paths, and a lower one may exist. Moves between sites and conformers are taken to be faster than the step. One calculator jumped between all these structures, which is the likely cause of any warning on its trajectory's energy.", "known_errors": ["Against 15 barriers of small molecules on Ru, Rh, Ir and NiAl, derived from measurements (three are those of functionals that match molecular beams, one of them RPBE), the mean absolute error was 0.41 eV (46% of the mean size) in rev-vdW-DF2, 0.50 (55%) in r²SCAN+rVV10, 0.35 (39%) in optB88-vdW and 0.16 (18%) in RPBE. On average rev-vdW-DF2 put the 7 from the gas 0.56 eV (77%) too low, the 5 splittings on the surface 0.29 eV (31%) too low and the 3 recombinations 0.28 eV (22%) too high. In rev-vdW-DF2, 29 differences between them of over 0.2 eV (0.87 on average) were 58% off, and 86% had the right sign. So rev-vdW-DF2 missed our pass mark (0.2 eV and 25%, with differences under 50% off and 85% right in sign). RPBE met it. Trends between faces are barely tested. No measured case had a halogen, a precursor or a large ligand, or was on Mo or a silicide.", "In all 26 whole reactions that were checked against tabulated enthalpies (of metal halides, carbonyls and RuO₄), all four methods put the way from the gaseous precursor to the film too far uphill, by a mean 1.6 to 1.9 eV a molecule (47% to 57% of the mean size). Their spread doesn't show this error, and how it's shared among the steps is unknown.", "A random 162 steps were searched again on PET-MAD alone, about three times as hard and from another seed. In rev-vdW-DF2 its top was over 0.1 eV lower (about 14% of a typical barrier) in 24, and that much higher in 11. Only 10 of the lower ones were converged saddles that lead to the products, and those were at most 0.5 eV lower.", "As a test of the program alone, VASP made r²SCAN+rVV10 single points on the same structures for 1099 steps of smaller fragments without spin. Its barriers differed from our DFT code's by a mean 0.004 eV (0.6% of their mean size), and by at most 0.03."], "outcome": "The top is a saddle that was converged on DFT's forces, with a negative curvature along its mode. DFT relaxations from its two sides gave the structures before and after it. Those could stop at 0.05 eV/Å, so either may be a shelf and no true minimum.", "top_above_the_reactants_eV": {"rev-vdW-DF2": 0.52, "r²SCAN+rVV10": 0.55, "optB88-vdW": 0.66, "RPBE": 1.23, "range": "0.71 eV, 96% of their mean size (0.14 eV without RPBE)"}, "reaction_energy_eV": {"rev-vdW-DF2": 0.11, "r²SCAN+rVV10": 0.1, "optB88-vdW": 0.24, "RPBE": 0.72, "range": "0.62 eV, 212% of their mean size (0.14 eV without RPBE)", "signs": "agree"}, "rates": {"about": "By transition-state theory, at kT/h over the highest in free energy of the top and the two sides, with no tunnelling, diffusion or count of equivalent paths. Where two fragments meet, a constant is per site, and is to be multiplied by both coverages. The adsorbate's atoms vibrate harmonically on a rigid slab, with imaginary modes and those under 50 cm⁻¹ raised to that, which understates the entropy of what is loosely bound.", "°C": [200, 300, 400], "forward": {"rev-vdW-DF2_zero_point_change_to_the_top_eV": -0.11, "rev-vdW-DF2_prefactor_over_the_top_at_300_°C_per_s": "5.2e+11", "log10_rate_constant_per_s": {"rev-vdW-DF2": [7.3, 8.1, 8.6], "r²SCAN+rVV10": [7.0, 7.9, 8.5], "optB88-vdW": [5.8, 6.9, 7.6], "RPBE": [-0.3, 1.8, 3.3], "range": [7.6, 6.3, 5.3], "range_without_RPBE": [1.5, 1.2, 1.0]}}, "backward": {"rev-vdW-DF2_zero_point_change_to_the_top_eV": -0.03, "rev-vdW-DF2_prefactor_over_the_top_at_300_°C_per_s": "2.4e+12", "log10_rate_constant_per_s": {"rev-vdW-DF2": [8.3, 9.0, 9.5], "r²SCAN+rVV10": [7.9, 8.7, 9.3], "optB88-vdW": [8.3, 9.0, 9.5], "RPBE": [7.2, 8.1, 8.8], "range": [1.1, 0.9, 0.7], "range_without_RPBE": [0.4, 0.3, 0.2]}}}, "in_rev-vdW-DF2": {"apart": {"Co(Cp)*": "Co to 3 Co", "Co*": "Co to 3 Co", "(Cp)*": "C to 1 Co (×4); C to 2 Co"}, "along_the_path": {"before": {"eV_against_the_top_on_the_structures_mesh": -0.06, "parting_Co1–C10_Å": 2.12, "bonded": "Co to 4 Co; C to 1 Co (×4); C to 2 Co"}, "top": {"eV_against_the_top_on_the_structures_mesh": 0.0, "parting_Co1–C10_Å": 2.63, "bonded": "Co to 3 Co; C to 1 Co (×5)"}, "after": {"eV_against_the_top_on_the_structures_mesh": -0.09, "parting_Co1–C10_Å": 3.38, "bonded": "Co to 3 Co; C to 1 Co (×5)"}}, "at_the_top": {"bonds_to_the_slab_Å": {"Co1–Co(s)": [2.21, 2.22, 2.28], "C2–Co(s)": [2.05], "C4–Co(s)": [2.26], "C6–Co(s)": [2.01], "C8–Co(s)": [2.17], "C10–Co(s)": [2.09]}, "own_bonds_Å": {"C2–C4": 1.46, "C4–C6": 1.46, "C6–C8": 1.47, "C2–C10": 1.47, "C8–C10": 1.45}, "bader_charge_e": -0.45, "bader_charges_e": {"Co1": 0.09, "C2": -0.13, "C4": -0.18, "C6": -0.14, "C8": -0.15, "C10": -0.15}, "work_function_eV": {"clean": 5.21, "with_it": 4.0}, "d_band_centre_of_the_bonded_atoms_when_clean_eV": -1.39, "moment_of_the_cell_μB": {"clean": 106.89, "with_it": 107.24}, "largest_move_of_a_slab_atom_Å": 0.24, "wavenumbers_cm-1": "50 76 97 119 132 238 240 255 345 550 570 717 724 733 754 764 863 873 903 932 974 998 1011 1190 1249 1252 1296 1319 2854 2995 3060 3072 3074", "structure_Å": "Co1 0.00 0.00 1.63; C2 -2.07 -2.73 2.08; H3 -2.81 -2.10 2.57; C4 -2.25 -4.17 1.93; H5 -3.17 -4.68 2.24; C6 -0.94 -4.82 2.01; H7 -0.79 -5.81 2.45; C8 0.07 -3.76 2.09; H9 1.06 -3.93 2.51; C10 -0.62 -2.49 2.20; H11 -0.23 -1.70 2.86; Co(s) -1.33 -0.57 -0.06; Co(s) 1.32 -0.58 -0.04; Co(s) 0.00 1.63 0.04; Co(s) -2.50 -2.71 0.08; Co(s) -1.26 -4.90 0.03; Co(s) 0.05 -2.66 0.22"}}, "doubts": ["Some of these results are doubtful; see the notes after them."], "notes_on_the_results": {"doubts": ["On a rigid slab the saddle has no imaginary mode, so its lowest one is left out of the rates."]}, "run_times": ["a search for a fragment's poses with the learned potential PET-MAD (75 atoms): 408 s on 16 vCPUs (AMD EPYC).", "a search for a step's saddles with the learned potential PET-MAD (75 atoms): 2,936 s on 16 vCPUs (Intel Xeon).", "rev-vdW-DF2 search for a saddle and its ends in our DFT code, with the learned potential PET-MAD choosing the steps, 2 runs (75 atoms): 426 to 689 s each on 16 vCPUs (AMD EPYC, Intel Xeon).", "rev-vdW-DF2 relaxation of a slab in our DFT code (64 atoms): 82 s on 16 vCPUs (Intel Xeon).", "rev-vdW-DF2 single point on a slab in our DFT code, with a search for lower electronic states, 3 runs (64 to 75 atoms): 138 to 294 s each on 16 vCPUs (AMD EPYC, Intel Xeon).", "r²SCAN+rVV10 single point on a slab in our DFT code, with a search for lower electronic states, 2 runs (64 to 75 atoms): 241 to 445 s each on 16 vCPUs (AMD EPYC, Intel Xeon).", "optB88-vdW single point on a slab in our DFT code, with a search for lower electronic states, 2 runs (64 to 75 atoms): 243 to 277 s each on 16 vCPUs (Intel Xeon).", "RPBE single point on a slab in our DFT code, with a search for lower electronic states, 2 runs (64 to 75 atoms): 124 to 171 s each on 16 vCPUs (AMD EPYC, Intel Xeon).", "searches for saddles and their ends with a learned potential, and not DFT (75 atoms): 18 s on one shared H100.", "rev-vdW-DF2 force constants of an adsorbate by finite differences in our DFT code, 2 runs (75 atoms): 559 to 868 s each on 16 vCPUs (AMD EPYC, Intel Xeon)."]}